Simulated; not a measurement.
{"formula": "Si0.373Ge0.627", "space_group": "Fd-3m", "property": "random alloy", "of": {"alloy": "Si1-xGex", "x": 0.627}, "method": {"name": "r²SCAN on a special quasirandom cell of 110 atoms, at 0 K and without the entropy of mixing; the gap is HSE06's without spin–orbit coupling, self-consistent on one k-point, plus what a dense mesh adds in the end members, and with degenerate band edges averaged", "program": "The DFT code, and icet 4.0 for the arrangement", "known_error": "In our tests on 14 alloys of tetrahedral semiconductors, the gap (with spin–orbit coupling, where that was calculated) was on average 0.2 eV narrower than the measured one (mostly at low temperature); outside the nitrides the bowing was on average 0.1 eV off, and usually too small; and six alloys' interaction parameters lay on average 0.03 eV from those fitted to phase diagrams, usually above."}, "notes": ["The distances are means over each shared site's 4 nearest atoms.", "The formation energy is relative to diamond Ge and diamond Si.", "Our list of phases has no other structure of this formula, so none was compared.", "Coordinates of k are in the reciprocal axes of the conventional cell."], "structure": {"origin_choice": 2, "cell": {"a": 5.579}, "sites": [[{"Si": 0.373, "Ge": 0.627}, "8a", 0.125, 0.125, 0.125]], "relaxed_in": "r²SCAN", "starting_structure": "one between the relaxed Si and Ge, both begun in the structure of Si, which is a measured one from the Crystallography Open Database"}, "values": {"band_gap_eV": 1.06, "band_gap_with_spin_orbit_eV": 0.99, "gap_type": "indirect", "valence_top_at": "Γ", "conduction_bottom_at": "near k = (0.86, 0, 0)", "least_direct_gap_at_the_points_calculated_eV": 2.0, "gaps_to_the_conduction_edge_at_other_points_eV": {"L": 1.26}, "bowing_at_this_x_eV": 0.17, "end_members_gaps_in_this_structure_eV": {"Si": 1.14, "Ge": 0.77}, "mixing_energy_meV_per_atom": 9.2, "interaction_parameter_eV_per_shared_site": 0.039, "formation_energy_eV_per_atom": 0.009, "density_g_per_cm3": 4.29, "volume_Å3_per_atom": 21.71, "volume_above_vegards_law_percent": -0.4, "mean_nearest_neighbour_distances_Å": {"Si–Si": 2.37, "Si–Ge": 2.41, "Ge–Ge": 2.45}}, "measured": ["Measured on Si0.373Ge0.627 (alloy, amorphous): optical gap 1.51 eV (film, hydrogenated (a-SiGe:H), Tauc gap, Ge fraction from XPS, Tauc plot)."], "ground_state": {"method": "r²SCAN", "program": "dft", "energy_above_hull_meV_per_atom": 9}, "notes_on_the_results": {"notes": ["The gap with spin–orbit coupling is HSE06's, less the 0.07 eV that the coupling takes from r²SCAN's gap in this cell.", "The bowing is of the gap from Γ to near k = (0.86, 0, 0), which is 1.14 eV in Si and 1.07 in Ge.", "The structure is the supercell's average, in Si's symmetry, and the atoms lie up to 0.08 Å from its sites. A learned potential took the relaxation's first steps, and DFT finished it."]}, "run_times": {"this_property": ["r²SCAN single point, 6 runs (2 atoms): from 1 s (6×6×6 k-mesh, spin-polarised) to 4 s (440 k-points) on 4 vCPUs, summing to 14 s.", "r²SCAN relaxation, 2 runs (2 atoms): 2 s (432 k-points, 3 steps) and 4 s (7×7×7 k-mesh, 4 steps) on 4 vCPUs (Intel Xeon).", "r²SCAN relaxation (110 atoms, 2×2×2 k-mesh, 4 steps): 16 min on 16 vCPUs (AMD EPYC).", "r²SCAN single point with band energies, 7 runs (2 atoms): from 1 s (8×8×8 k-mesh, bands at 109 k-points) to 3 s (55 k-points, bands at 3 k-points) on 4 vCPUs, summing to 14 s.", "r²SCAN single point with band energies (110 atoms, 1 k-point, bands at 8 k-points): 8.3 min on 16 vCPUs (Intel Xeon).", "The learned potential PET-MAD, relaxations of the shaken end members, with the choice of their supercell (110 atoms): 42 s on 4 vCPUs (Intel Xeon).", "HSE06 single point with band energies, 4 runs (2 atoms, bands at 3 k-points): from 6 s (7×7×7 k-mesh) to 45 s (55 k-points) on 16 vCPUs, summing to 95 s.", "icet and the learned potential PET-MAD, search for a special quasirandom structure, and its relaxation to start DFT from (110 atoms): 60 s on 4 vCPUs (AMD EPYC).", "r²SCAN+SOC single point with band energies, 2 runs (2 atoms, 55 k-points, bands at 3 k-points): 5 to 9 s each on 4 vCPUs.", "r²SCAN+SOC single point with band energies (110 atoms, 1 k-point, bands at 2 k-points): 13 min on 32 vCPUs (AMD EPYC).", "HSE06 single point with unfolded bands (110 atoms, 1 k-point, bands at 3 k-points): 14 min on 32 vCPUs (AMD EPYC).", "Together these used 21 vCPU-hours.", "Its runs, timed or not, include those on its pure end members."]}}